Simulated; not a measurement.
{"formula": "Mn3In2F8", "space_group": "C2/m", "property": "phonon spectrum", "method": {"name": "harmonic phonons by finite displacements in r²SCAN+U+rVV10", "program": "The DFT code for the forces and phonopy 4.13 for the interpolation, with our own scripts for the force constants and sums", "known_error": "In our tests of r²SCAN on magnetic insulators, mostly with a U, the highest optical frequency at Γ, without any longitudinal shift, was typically 1% from the measured one and at worst 35% (17 crystals), and the entropy, which lacks the spins' part, up to 22% too low (4)."}, "notes": ["The force constants are from frozen waves at 8 distinct wavevectors, on a superlattice that is at least 11 Å across.", "Its magnetic state has less symmetry than its space group, as has any distortion that comes with it, which can split modes, and where it makes two kinds of one named point, the softer is listed.", "The LO–TO splitting is from Born charges and ε∞ found by perturbation theory with PBEsol+U, on the crystal as relaxed in PBEsol+U, with a U of 3.9 eV on Mn, so the longitudinal modes and the highest frequency are less sure than the rest.", "The optical frequencies at Γ are without the shift of the longitudinal modes.", "The sums over the modes are given whether or not the crystal survives to each temperature, and leave out anharmonicity, thermal expansion and the spins' part.", "An instability between the calculated wavevectors could be missed, as could a weak one to a uniform strain.", "The Debye temperature is that of a Debye spectrum with the same mean frequency, and can lie far from the usual one, which rests on the sound waves.", "Wavevectors q are in the reciprocal axes of the conventional cell.", "The remaining notes are on the crystal's structure and ground state.", "In our tests on five chlorides and bromides, the gap in r²SCAN with a U was up to 1.5 eV too narrow. We have tested no fluoride, whose gap may be several eV too narrow.", "r²SCAN+U+rVV10 can choose the wrong magnetic order, or give one to a crystal that really has none."], "caution": "Some of these results are doubtful; see the notes after them.", "values": {"has_imaginary_modes": null, "highest_frequency_cm-1": 433, "optical_frequencies_at_gamma_cm-1": [44, 68, 68, 75, 82, 89, 96, 104, 116, 120, 140, 142, 153, 162, 173, 179, 223, 225, 239, 240, 248, 249, 252, 265, 300, 301, 303, 317, 326, 332, 334, 353, 377, 379, 384, 398], "highest_longitudinal_frequency_at_gamma_cm-1": 426, "frequencies_at_zone_boundary_cm-1": {"q = (1, 0, 0)": [13, 17, 33, 44, 63, 68, 77, 78, 99, 102, 109, 115, 120, 130, 140, 150, 166, 178, 189, 223, 225, 235, 238, 244, 254, 255, 276, 300, 302, 303, 317, 332, 334, 351, 366, 380, 384, 407, 433], "q = (1/2, 1/2, 0)": [19, 28, 48, 51, 64, 65, 72, 79, 93, 97, 108, 125, 129, 138, 140, 147, 182, 186, 188, 200, 233, 238, 239, 250, 255, 260, 272, 299, 302, 315, 317, 334, 342, 348, 357, 376, 378, 398, 412], "q = (1, 0, 1/2)": [20, 33, 49, 59, 67, 70, 70, 73, 84, 90, 96, 108, 112, 136, 147, 151, 166, 179, 204, 209, 229, 230, 234, 239, 253, 259, 287, 304, 304, 312, 318, 319, 339, 346, 366, 368, 377, 405, 423], "q = (1/2, 1/2, 1/2)": [24, 36, 49, 56, 62, 74, 74, 84, 90, 93, 101, 122, 132, 148, 152, 159, 167, 170, 173, 204, 224, 235, 236, 252, 260, 269, 290, 294, 296, 297, 323, 332, 336, 347, 357, 366, 396, 403, 416], "q = (0, 0, 1/2)": [27, 44, 45, 61, 65, 67, 70, 75, 84, 86, 98, 102, 126, 145, 147, 149, 164, 165, 204, 206, 228, 232, 234, 239, 247, 283, 296, 304, 305, 311, 319, 327, 343, 347, 355, 363, 380, 411, 414]}, "dispersion_cm-1": {"(ζ, 0, 0)": {"ζ = 0": [0, 0, 0, 44, 68, 68, 75, 82, 89, 97, 116, 120, 120, 140, 145, 153, 165, 173, 179, 223, 225, 239, 240, 248, 249, 252, 265, 300, 303, 303, 317, 332, 334, 353, 376, 379, 384, 398, 425], "ζ = 1/2*": [10, 13, 24, 44, 65, 68, 74, 81, 94, 98, 113, 117, 120, 138, 140, 151, 165, 179, 181, 223, 225, 238, 239, 243, 253, 253, 270, 300, 303, 303, 317, 330, 336, 352, 371, 379, 384, 403, 429], "ζ = 1": [13, 17, 33, 44, 63, 68, 77, 78, 99, 102, 109, 115, 120, 130, 140, 150, 166, 178, 189, 223, 225, 235, 238, 244, 254, 255, 276, 300, 302, 303, 317, 332, 334, 351, 366, 380, 384, 407, 433]}, "(0, ζ, 0)": {"ζ = 0": [0, 0, 0, 44, 68, 68, 78, 82, 89, 96, 104, 116, 120, 142, 153, 157, 162, 173, 180, 223, 225, 240, 246, 248, 249, 252, 265, 300, 301, 317, 326, 329, 332, 353, 377, 378, 384, 398, 411], "ζ = 1/2*": [13, 29, 48, 51, 63, 65, 73, 79, 92, 98, 108, 124, 132, 132, 145, 145, 182, 186, 187, 200, 235, 237, 240, 250, 251, 263, 270, 297, 302, 312, 320, 334, 344, 348, 360, 373, 379, 397, 414], "ζ = 1": [13, 17, 33, 44, 63, 68, 77, 78, 99, 102, 109, 115, 120, 130, 140, 150, 166, 178, 189, 223, 225, 235, 238, 244, 254, 255, 276, 300, 302, 303, 317, 332, 334, 351, 366, 380, 384, 407, 433]}, "(0, 0, ζ)": {"ζ = 0": [0, 0, 0, 44, 68, 70, 75, 82, 89, 97, 111, 116, 120, 140, 142, 153, 173, 178, 179, 223, 225, 239, 240, 248, 250, 252, 265, 300, 303, 305, 324, 332, 334, 353, 377, 379, 384, 398, 420], "ζ = 1/4*": [8, 26, 52, 53, 58, 66, 72, 83, 86, 100, 108, 112, 114, 122, 147, 149, 167, 190, 196, 204, 228, 232, 236, 239, 252, 267, 282, 302, 305, 306, 324, 326, 340, 351, 365, 379, 380, 396, 421], "ζ = 1/2": [27, 44, 45, 61, 65, 67, 70, 75, 84, 86, 98, 102, 126, 145, 147, 149, 164, 165, 204, 206, 228, 232, 234, 239, 247, 283, 296, 304, 305, 311, 319, 327, 343, 347, 355, 363, 380, 411, 414]}}, "density_of_states": {"bin_width_cm-1": 25, "percent_of_modes": [3, 6, 8, 9, 7, 6, 6, 4, 4, 9, 6, 4, 8, 7, 5, 5, 4, 0]}, "mean_frequency_cm-1": 207, "mean_frequency_by_element_cm-1": {"Mn": 199, "In": 74, "F": 243}, "debye_temperature_of_the_mean_frequency_K": 397, "widest_gap_cm-1": 0, "zero_point_energy_meV_per_atom": 38.5, "vibrational_free_energy_meV_per_atom": {"50 K": 37, "100 K": 33, "200 K": 15, "298 K": -14, "600 K": -142, "1000 K": -372}, "vibrational_entropy_J_per_K_mol_atoms": {"50 K": 4.9, "100 K": 11.7, "200 K": 23.5, "298 K": 32.0, "600 K": 48.5, "1000 K": 61.0}, "isochoric_heat_capacity_J_per_K_mol_atoms": {"50 K": 6.8, "100 K": 13.3, "200 K": 20.2, "298 K": 22.5, "600 K": 24.3, "1000 K": 24.7}, "isochoric_specific_heat_at_298_K_J_per_g_K": 0.535, "mean_on_site_force_constant_N_per_m": {"Mn": 172, "In": 51, "F": 78}, "rms_displacement_along_one_axis_at_298_K_Å": null, "rms_displacement_along_one_axis_at_0_K_Å": null, "rms_displacement_by_axis_at_298_K_Å": null}, "structure": {"cell": {"a": 13.932, "b": 6.368, "c": 5.527, "beta": 108.97}, "sites": [["Mn", "2a", 0, 0, 0], ["Mn", "4h", 0, 0.2587, 0.5], ["In", "4i", 0.3064, 0, 0.8455], ["F", "4i", 0.0775, 0, 0.3972], ["F", "4i", 0.4095, 0, 0.5707], ["F", "8j", 0.0812, 0.2463, 0.8957]], "relaxed_in": "r²SCAN+U+rVV10 (U = 1.7 eV on Mn)", "starting_structure": "a calculated one from the Alexandria database"}, "ground_state": {"method": "r²SCAN+U+rVV10", "program": "dft", "energy_above_hull_meV_per_atom": 88, "magnetic_order": "antiferromagnetic", "kind_of_order_is_decided_in_this_method": false}, "notes_on_the_results": {"notes": ["No mode is imaginary at the wavevectors that were calculated. Between them the interpolation dips to 12i cm⁻¹ in a few modes, which is probably its own error. Calculated directly at q = (1/6, 1/6, −1/6), where it gave 10i, the lowest mode is 13 cm⁻¹.", "The zone's boundary is listed only where a wave doubles the cell. The softest mode there has 38% of its kinetic energy on In, 33% on Mn and 29% on F, and moves the atoms mostly along b.", "The spectrum has no gap wider than 6 cm⁻¹.", "The displacements are unsettled and may be far off, and the sums at 50 to 200 K are less sure than the rest, since they rest on the longest waves, which the interpolation makes too soft.", "A mode at Γ or on the zone's boundary is too soft, beside the calculation's noise, to be sure of its frequency or that it's real.", "The forces are those of its calculated antiferromagnetic order at 0 K.", "The dispersion's lines are in the reciprocal axes of the conventional cell, and run from Γ up to the wave that doubles the primitive cell. A point with * is interpolated, which is least sure for the lowest branches, and can make a real mode imaginary. At ζ = 0 the longitudinal modes have their shift for that direction. The moments make some equivalent directions unlike. Each line is only one of those, and its indices don't say which. Here the interpolation may well make the lowest modes too soft.", "The remaining notes are on the crystal's structure and ground state.", "The magnetic order is undecided, since the lowest states are too close to rank with confidence.", "The gap depends on the order: in r²SCAN+U+rVV10 and on the same k-points, another state, with a net moment of 15.0 μB per formula unit, has a gap that is 0.15 eV narrower."]}, "run_times": {"this_property": ["r²SCAN+U+rVV10 single point, 211 runs (spin-polarised): from 13 s (26 atoms, 48 k-points) to 3.7 min (156 atoms, 6 k-points) on 16 vCPUs, summing to 3.2 h.", "PBEsol+U single point (26 atoms, 24 k-points, spin-polarised): 8 s on 16 vCPUs (AMD EPYC).", "PBEsol+U relaxation, 2 runs (26 atoms, spin-polarised): 22 s (24 k-points, 8 steps) and 36 s (100 k-points, 2 steps) on 16 vCPUs (AMD EPYC).", "PBEsol+U single point with band energies, 3 runs (26 atoms, 100 k-points, spin-polarised): from 26 s (bands at 40 k-points) to 61 s (bands at 109 k-points) on 16 vCPUs (AMD EPYC), summing to 2.0 min.", "PBEsol+U DFPT permittivity and Born charges with their ground state (26 atoms, 24 k-points, further k-points of its own for the field's response, spin-polarised): 53 s on 16 vCPUs (AMD EPYC).", "phonopy, phonon spectrum and thermal properties from given force constants (13 atoms): 5 s on 4 vCPUs (AMD EPYC).", "phonopy, phonon density of states from given force constants (13 atoms): 4 s on 4 vCPUs (AMD EPYC).", "phonopy, phonon dispersion from given force constants (13 atoms): 2 s on 4 vCPUs (AMD EPYC).", "Together these used 52 vCPU-hours."]}}